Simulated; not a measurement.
{"series": "Hyperfine couplings: single H atoms in oxygen vacancies in amorphous In–Ga oxide (In:Ga = 2:1)", "what_changes": "the site", "about": "These values are gathered from the members' own records, and the series may have further members that aren't given here. A pair of members is compared in the methods that have both. The methods disagree on it if two put it in opposite orders, each by more than any stated margin, and it's otherwise too close to tell if one is within that margin. Signs are counted likewise. A percentage is null where the mean size is within the margin. Agreement between methods doesn't show that they're right.", "quantities": [{"quantity": "the standard deviation of the whole ESR pattern at charge 0 (with one electron trapped on metals), in mT", "methods_and_checks": ["Plane-wave PAW DFT in VASP 6.6.1, with the potentials In_d, Ga_d_GW, Zn, O and H, at 450 eV, in a periodic amorphous cell of about 72 metal atoms, made self-consistent at the one k-point (¼, ¼, ¼). Each run begins with a rough one in PBEsol, which in a charged cell gives a BRMIX warning, as it starts from neutral atoms. Every run is a single point at a structure that r²SCAN relaxed in our DFT code, in a cell that a learned potential had quenched. A defect's structure is a minimum from a search about one site. It needn't be the lowest there, nor its charge the stable one. The cell has one defect for about 100 O, and a uniform background cancels any charge. Its O are matched to the perfect film's by the least movement, which also names any vacant site, and a distance from the defect is from the nearest of that site and its H. r²SCAN and LAK are meta-GGAs, and HSE06 is a screened hybrid. A hyperfine coupling, as ESR or ENDOR sees it, is between the cell's one unpaired electron and a nucleus, with the atoms at rest, scalar relativity and no spin–orbit coupling. It has an isotropic (Fermi contact) part and a dipolar one, and its principal values include both. The core's polarisation is included for O, and left out for the metals. The nuclear g-factors are 5.586 for ¹H, −0.758 for ¹⁷O, 1.231 for ¹¹⁵In, 1.344 for ⁶⁹Ga and 0.350 for ⁶⁷Zn, from PySCF's table. An atom's spin is that within its own sphere, so the atoms' spins add up to less than one, and H's small sphere holds only about 37% of a neutral H atom's. The spread is the share of the atoms over which the spin lies, by the participation ratio of their spins' sizes. The pattern's standard deviation is that in field of all the ESR lines together, resolved splittings included, from the couplings of all the cell's In, Ga and H, taken as those isotopes, over all directions, at a g of 2 and in a much greater field. It isn't one line's width, and where one nucleus gives most of it, ESR may see separate lines. In, Ga and Zn count as bonded to O within 2.65, 2.35 and 2.5 Å, and to H within 2.45, 2.2 and 2.25, and H to O within 1.3. Such a form is almost never the stable one, and many sites have none. Of about 2,100, 99% lay over the mean of the two neighbouring charges in HSE06, and a neutral H atom by 1.7 to 3.2 eV. In eight small radicals in r²SCAN, each element's largest principal values were on average within 3% of those of PySCF with all electrons. In another, whose spin lies in a p orbital of O, r²SCAN's isotropic part there was 50% too large, and HSE06's 4%. At a Zn with spin in its d shell, the core's term that is left out can exceed the isotropic coupling. In six defects' cells in r²SCAN, four k-points moved the largest isotropic coupling by at most 3%, though in three the gap closed, so a larger cell, which wasn't tried, might not hold the electron so. LAK's and HSE06's values are at r²SCAN's structure, and would differ at their own. No second code has repeated a film. Against the largest principal values at ten nuclei, of interstitial Zn in ZnSe, H in CaF₂, muonium in MgO and the radicals ZnH, GaO and InO, HSE06's median miss was 5%, with eight within 30%, which passes our bars of 15% and three quarters. r²SCAN's was 5%, and LAK's 6%. But the only Ga and In among them, in GaO and InO, were 46 and 68% too small in HSE06, 30 and 44% in r²SCAN, and 10 and 12% in LAK. We found no measured coupling of a vacancy, or in a film."], "members": [{"member": "cell 3, site 81", "note": "Its form is shallow in r²SCAN, and may ionise in a larger cell. Its form lies over another that a wider search found at its site.", "r²SCAN": 460.8, "LAK": 486.2, "HSE06": 492.6}, {"member": "cell 3, site 81, from a later search", "note": "Its form is shallow in r²SCAN, and may ionise in a larger cell. Its form relaxes to another structure in HSE06.", "r²SCAN": 475.6, "LAK": 505.4, "HSE06": 513.3}, {"member": "cell 4, site 80", "note": "Its form is shallow in r²SCAN, and may ionise in a larger cell.", "r²SCAN": 93.2, "LAK": 97.0, "HSE06": 95.1}, {"member": "cell 4, site 85", "note": "Its form lies over another that a wider search found at its site."}, {"member": "cell 6, site 120"}, {"member": "cell 8, site 99", "note": "Its form is shallow in r²SCAN, and may ionise in a larger cell. Its form lies over another that a wider search found at its site. Its form is a separate and much higher structure.", "r²SCAN": 345.1, "LAK": 343.8, "HSE06": 360.1}]}, {"quantity": "¹H's isotropic coupling at an H that isn't a hydroxyl's at charge 0 (with one electron trapped on metals), in MHz", "methods_and_checks": ["Plane-wave PAW DFT in VASP 6.6.1, with the potentials In_d, Ga_d_GW, Zn, O and H, at 450 eV, in a periodic amorphous cell of about 72 metal atoms, made self-consistent at the one k-point (¼, ¼, ¼). Each run begins with a rough one in PBEsol, which in a charged cell gives a BRMIX warning, as it starts from neutral atoms. Every run is a single point at a structure that r²SCAN relaxed in our DFT code, in a cell that a learned potential had quenched. A defect's structure is a minimum from a search about one site. It needn't be the lowest there, nor its charge the stable one. The cell has one defect for about 100 O, and a uniform background cancels any charge. Its O are matched to the perfect film's by the least movement, which also names any vacant site, and a distance from the defect is from the nearest of that site and its H. r²SCAN and LAK are meta-GGAs, and HSE06 is a screened hybrid. A hyperfine coupling, as ESR or ENDOR sees it, is between the cell's one unpaired electron and a nucleus, with the atoms at rest, scalar relativity and no spin–orbit coupling. It has an isotropic (Fermi contact) part and a dipolar one, and its principal values include both. The core's polarisation is included for O, and left out for the metals. The nuclear g-factors are 5.586 for ¹H, −0.758 for ¹⁷O, 1.231 for ¹¹⁵In, 1.344 for ⁶⁹Ga and 0.350 for ⁶⁷Zn, from PySCF's table. An atom's spin is that within its own sphere, so the atoms' spins add up to less than one, and H's small sphere holds only about 37% of a neutral H atom's. The spread is the share of the atoms over which the spin lies, by the participation ratio of their spins' sizes. The pattern's standard deviation is that in field of all the ESR lines together, resolved splittings included, from the couplings of all the cell's In, Ga and H, taken as those isotopes, over all directions, at a g of 2 and in a much greater field. It isn't one line's width, and where one nucleus gives most of it, ESR may see separate lines. In, Ga and Zn count as bonded to O within 2.65, 2.35 and 2.5 Å, and to H within 2.45, 2.2 and 2.25, and H to O within 1.3. Such a form is almost never the stable one, and many sites have none. Of about 2,100, 99% lay over the mean of the two neighbouring charges in HSE06, and a neutral H atom by 1.7 to 3.2 eV. In eight small radicals in r²SCAN, each element's largest principal values were on average within 3% of those of PySCF with all electrons. In another, whose spin lies in a p orbital of O, r²SCAN's isotropic part there was 50% too large, and HSE06's 4%. At a Zn with spin in its d shell, the core's term that is left out can exceed the isotropic coupling. In six defects' cells in r²SCAN, four k-points moved the largest isotropic coupling by at most 3%, though in three the gap closed, so a larger cell, which wasn't tried, might not hold the electron so. LAK's and HSE06's values are at r²SCAN's structure, and would differ at their own. No second code has repeated a film. Against the largest principal values at ten nuclei, of interstitial Zn in ZnSe, H in CaF₂, muonium in MgO and the radicals ZnH, GaO and InO, HSE06's median miss was 5%, with eight within 30%, which passes our bars of 15% and three quarters. r²SCAN's was 5%, and LAK's 6%. But the only Ga and In among them, in GaO and InO, were 46 and 68% too small in HSE06, 30 and 44% in r²SCAN, and 10 and 12% in LAK. We found no measured coupling of a vacancy, or in a film."], "members": [{"note": "Its form is shallow in r²SCAN, and may ionise in a larger cell. Its form lies over another that a wider search found at its site.", "r²SCAN": 34.0, "LAK": 27.0, "HSE06": 30.0}, {"note": "Its form is shallow in r²SCAN, and may ionise in a larger cell. Its form relaxes to another structure in HSE06.", "r²SCAN": 33.0, "HSE06": 29.0}, {"note": "Its form is shallow in r²SCAN, and may ionise in a larger cell.", "LAK": 24.0, "HSE06": 20.0}, {"note": "Its form lies over another that a wider search found at its site."}, {"note": "Its form is shallow in r²SCAN, and may ionise in a larger cell. Its form lies over another that a wider search found at its site. Its form is a separate and much higher structure.", "r²SCAN": 108.0, "LAK": 96.0, "HSE06": 101.0}]}, {"quantity": "¹¹⁵In's isotropic coupling at the metal with the most spin at charge 0 (with one electron trapped on metals), in MHz", "methods_and_checks": ["Plane-wave PAW DFT in VASP 6.6.1, with the potentials In_d, Ga_d_GW, Zn, O and H, at 450 eV, in a periodic amorphous cell of about 72 metal atoms, made self-consistent at the one k-point (¼, ¼, ¼). Each run begins with a rough one in PBEsol, which in a charged cell gives a BRMIX warning, as it starts from neutral atoms. Every run is a single point at a structure that r²SCAN relaxed in our DFT code, in a cell that a learned potential had quenched. A defect's structure is a minimum from a search about one site. It needn't be the lowest there, nor its charge the stable one. The cell has one defect for about 100 O, and a uniform background cancels any charge. Its O are matched to the perfect film's by the least movement, which also names any vacant site, and a distance from the defect is from the nearest of that site and its H. r²SCAN and LAK are meta-GGAs, and HSE06 is a screened hybrid. A hyperfine coupling, as ESR or ENDOR sees it, is between the cell's one unpaired electron and a nucleus, with the atoms at rest, scalar relativity and no spin–orbit coupling. It has an isotropic (Fermi contact) part and a dipolar one, and its principal values include both. The core's polarisation is included for O, and left out for the metals. The nuclear g-factors are 5.586 for ¹H, −0.758 for ¹⁷O, 1.231 for ¹¹⁵In, 1.344 for ⁶⁹Ga and 0.350 for ⁶⁷Zn, from PySCF's table. An atom's spin is that within its own sphere, so the atoms' spins add up to less than one, and H's small sphere holds only about 37% of a neutral H atom's. The spread is the share of the atoms over which the spin lies, by the participation ratio of their spins' sizes. The pattern's standard deviation is that in field of all the ESR lines together, resolved splittings included, from the couplings of all the cell's In, Ga and H, taken as those isotopes, over all directions, at a g of 2 and in a much greater field. It isn't one line's width, and where one nucleus gives most of it, ESR may see separate lines. In, Ga and Zn count as bonded to O within 2.65, 2.35 and 2.5 Å, and to H within 2.45, 2.2 and 2.25, and H to O within 1.3. Such a form is almost never the stable one, and many sites have none. Of about 2,100, 99% lay over the mean of the two neighbouring charges in HSE06, and a neutral H atom by 1.7 to 3.2 eV. In eight small radicals in r²SCAN, each element's largest principal values were on average within 3% of those of PySCF with all electrons. In another, whose spin lies in a p orbital of O, r²SCAN's isotropic part there was 50% too large, and HSE06's 4%. At a Zn with spin in its d shell, the core's term that is left out can exceed the isotropic coupling. In six defects' cells in r²SCAN, four k-points moved the largest isotropic coupling by at most 3%, though in three the gap closed, so a larger cell, which wasn't tried, might not hold the electron so. LAK's and HSE06's values are at r²SCAN's structure, and would differ at their own. No second code has repeated a film. Against the largest principal values at ten nuclei, of interstitial Zn in ZnSe, H in CaF₂, muonium in MgO and the radicals ZnH, GaO and InO, HSE06's median miss was 5%, with eight within 30%, which passes our bars of 15% and three quarters. r²SCAN's was 5%, and LAK's 6%. But the only Ga and In among them, in GaO and InO, were 46 and 68% too small in HSE06, 30 and 44% in r²SCAN, and 10 and 12% in LAK. We found no measured coupling of a vacancy, or in a film."], "members": [{"member": "cell 3, site 81, In 7 (3 O)", "note": "Its form is shallow in r²SCAN, and may ionise in a larger cell. Its form lies over another that a wider search found at its site.", "r²SCAN": 4475.0, "LAK": 4727.0, "HSE06": 4789.0}, {"member": "cell 3, site 81, from a later search, In 7 (3 O)", "note": "Its form is shallow in r²SCAN, and may ionise in a larger cell. Its form relaxes to another structure in HSE06.", "r²SCAN": 4619.0, "LAK": 4915.0, "HSE06": 4991.0}, {"member": "cell 4, site 85, In 19 (5 O and 1 H)", "note": "Its form lies over another that a wider search found at its site."}, {"member": "cell 8, site 99, In 28 (4 O and 1 H)", "note": "Its form is shallow in r²SCAN, and may ionise in a larger cell. Its form lies over another that a wider search found at its site. Its form is a separate and much higher structure.", "r²SCAN": 3169.0, "LAK": 3169.0, "HSE06": 3315.0}]}]}